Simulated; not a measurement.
{"formula": "SrMn(SeO4)2", "space_group": "R-3", "property": "phonon spectrum", "method": {"name": "harmonic phonons by finite displacements in r²SCAN+U", "program": "The DFT code for the forces and phonopy 4.13 for the interpolation, with our own scripts for the force constants and sums", "known_error": "In our tests of r²SCAN on magnetic insulators, mostly with a U, the highest optical frequency at Γ, without any longitudinal shift, was typically 1% from the measured one and at worst 35% (17 crystals), and the entropy, which lacks the spins' part, up to 22% too low (4)."}, "notes": ["The force constants are from frozen waves at 4 distinct wavevectors, on a superlattice that is at least 10 Å across.", "The LO–TO splitting is from Born charges and ε∞ found by perturbation theory with PBEsol+U, on the crystal as relaxed in PBEsol+U, with a U of 3.9 eV on Mn, so the longitudinal modes and the highest frequency are less sure than the rest.", "The optical frequencies at Γ are without the shift of the longitudinal modes.", "The sums over the modes are given whether or not the crystal survives to each temperature, and leave out anharmonicity, thermal expansion and the spins' part.", "An instability between the calculated wavevectors could be missed, as could a weak one to a uniform strain.", "The Debye temperature is that of a Debye spectrum with the same mean frequency, and can lie far from the usual one, which rests on the sound waves.", "The dispersion's lines are in the reciprocal axes of the conventional cell, and run from Γ up to the wave that doubles the primitive cell. A point with * is interpolated, which is least sure for the lowest branches, and can make a real mode imaginary. At ζ = 0 the longitudinal modes have their shift for that direction.", "Wavevectors q are in the reciprocal axes of the conventional cell.", "The remaining notes are on the crystal's structure and ground state.", "In our tests on oxides of divalent Mn or Ni, the gap in r²SCAN with a U was mostly too narrow, by up to 1.8 eV.", "r²SCAN+U can choose the wrong magnetic order, or give one to a crystal that really has none."], "caution": "The crystal's structure or ground state is in some doubt; see the notes after the results.", "structure": {"cell": {"a": 5.021, "c": 21.846}, "sites": [["Sr", "3a", 0, 0, 0], ["Mn", "3b", 0, 0, 0.5], ["Se", "6c", 0, 0, 0.2483], ["O", "6c", 0, 0, 0.3237], ["O", "18f", 0.009, 0.3188, 0.7735]], "relaxed_in": "r²SCAN+U (U = 1.7 eV on Mn)", "starting_structure": "a calculated one from the Alexandria database"}, "values": {"has_imaginary_modes": false, "highest_frequency_cm-1": 913, "optical_frequencies_at_gamma_cm-1": [67, 67, 102, 102, 102, 118, 118, 148, 176, 184, 184, 189, 189, 272, 279, 331, 331, 359, 359, 387, 423, 423, 428, 428, 432, 830, 833, 848, 848, 850, 850, 862, 895], "highest_longitudinal_frequency_at_gamma_cm-1": 908, "frequencies_at_zone_boundary_cm-1": {"q = (0, 1/2, 1)": [44, 63, 64, 73, 91, 103, 108, 130, 137, 144, 156, 160, 172, 175, 197, 206, 216, 260, 338, 344, 352, 368, 395, 406, 427, 440, 443, 453, 828, 831, 853, 858, 859, 863, 883, 910], "q = (0, 0, 3/2)": [58, 58, 58, 58, 76, 86, 86, 96, 141, 141, 145, 145, 153, 198, 201, 201, 272, 282, 343, 343, 352, 352, 416, 416, 434, 434, 436, 444, 833, 834, 847, 847, 851, 851, 895, 912], "q = (1/2, 0, 1/2)": [64, 66, 66, 85, 87, 107, 109, 137, 137, 142, 155, 156, 160, 170, 191, 211, 213, 263, 337, 337, 357, 363, 403, 407, 430, 431, 439, 462, 830, 830, 853, 857, 868, 869, 878, 903]}, "dispersion_cm-1": {"(ζ, 0, 0)": {"ζ = 0": [0, 0, 0, 67, 80, 102, 103, 118, 118, 119, 148, 176, 184, 184, 189, 229, 272, 279, 331, 336, 359, 359, 387, 423, 428, 428, 432, 461, 830, 833, 848, 848, 850, 862, 895, 907], "ζ = 3/4*": [41, 50, 70, 78, 97, 102, 107, 118, 131, 141, 142, 153, 175, 177, 196, 201, 252, 262, 336, 347, 350, 362, 395, 420, 423, 433, 437, 463, 828, 830, 849, 856, 859, 865, 883, 910], "ζ = 3/2": [44, 63, 64, 73, 91, 103, 108, 130, 137, 144, 156, 160, 172, 175, 197, 206, 216, 260, 338, 344, 352, 368, 395, 406, 427, 440, 443, 453, 828, 831, 853, 858, 859, 863, 883, 910]}, "(ζ, ζ, 0)": {"ζ = 0": [0, 0, 0, 67, 80, 102, 103, 118, 118, 119, 148, 176, 184, 184, 189, 229, 272, 279, 331, 336, 359, 359, 387, 423, 428, 428, 432, 461, 830, 833, 848, 848, 850, 862, 895, 907], "ζ = 1/3*": [47, 68, 70, 86, 91, 104, 105, 127, 136, 152, 156, 160, 160, 170, 182, 204, 239, 240, 335, 348, 352, 363, 402, 403, 431, 434, 443, 458, 831, 831, 853, 861, 867, 874, 876, 897], "ζ = 1/2": [44, 63, 64, 73, 91, 103, 108, 130, 137, 144, 156, 160, 172, 175, 197, 206, 216, 260, 338, 344, 352, 368, 395, 406, 427, 440, 443, 453, 828, 831, 853, 858, 859, 863, 883, 910]}, "(0, 0, ζ)": {"ζ = 0": [0, 0, 0, 67, 67, 102, 102, 118, 118, 133, 148, 184, 184, 189, 189, 192, 272, 285, 331, 331, 359, 359, 423, 423, 428, 428, 432, 443, 833, 834, 848, 848, 850, 850, 895, 908], "ζ = 3/4*": [31, 31, 43, 70, 70, 91, 91, 119, 127, 127, 151, 165, 165, 195, 198, 198, 272, 284, 336, 336, 356, 356, 418, 418, 432, 432, 434, 443, 833, 834, 848, 848, 851, 851, 895, 910], "ζ = 3/2": [58, 58, 58, 58, 76, 86, 86, 96, 141, 141, 145, 145, 153, 198, 201, 201, 272, 282, 343, 343, 352, 352, 416, 416, 434, 434, 436, 444, 833, 834, 847, 847, 851, 851, 895, 912]}}, "density_of_states": {"bin_width_cm-1": 50, "percent_of_modes": [2, 13, 14, 13, 5, 3, 6, 8, 12, 3, 0, 0, 0, 0, 0, 0, 7, 13, 3]}, "mean_frequency_cm-1": 371, "mean_frequency_by_element_cm-1": {"Sr": 85, "Mn": 181, "Se": 336, "O": 439}, "debye_temperature_of_the_mean_frequency_K": 711, "widest_gap_cm-1": 362, "branch_groups": [{"branches": 18, "range_cm-1": [0, 285], "kinetic_energy_percent": {"O": 48, "Se": 20, "Sr": 17, "Mn": 16}}, {"branches": 4, "range_cm-1": [331, 369], "kinetic_energy_percent": {"O": 96}}, {"branches": 6, "range_cm-1": [387, 465], "kinetic_energy_percent": {"O": 81, "Se": 17}}, {"branches": 2, "range_cm-1": [827, 834], "kinetic_energy_percent": {"O": 98}}, {"branches": 6, "range_cm-1": [847, 913], "kinetic_energy_percent": {"O": 79, "Se": 21}}], "zero_point_energy_meV_per_atom": 68.9, "vibrational_free_energy_meV_per_atom": {"50 K": 69, "100 K": 66, "200 K": 54, "298 K": 34, "600 K": -63, "1000 K": -246}, "vibrational_entropy_J_per_K_mol_atoms": {"50 K": 2.5, "100 K": 7.4, "200 K": 16.2, "298 K": 23.0, "600 K": 37.6, "1000 K": 49.6}, "isochoric_heat_capacity_J_per_K_mol_atoms": {"50 K": 4.7, "100 K": 9.7, "200 K": 15.5, "298 K": 18.6, "600 K": 22.7, "1000 K": 24.1}, "isochoric_specific_heat_at_298_K_J_per_g_K": 0.522, "mean_on_site_force_constant_N_per_m": {"Sr": 49, "Mn": 127, "Se": 951, "O": 258}, "rms_displacement_along_one_axis_at_298_K_Å": {"Sr": 0.131, "Mn": 0.099, "Se": 0.088, "O": 0.12}, "rms_displacement_along_one_axis_at_0_K_Å": {"Sr": 0.051, "Mn": 0.047, "Se": 0.038, "O": 0.065}, "rms_displacement_by_axis_at_298_K_Å": {"Sr": {"c": 0.134, "perpendicular to c": 0.129}, "Mn": {"c": 0.105, "perpendicular to c": 0.097}, "Se": {"c": 0.094, "perpendicular to c": 0.085}, "O": {"c": 0.127, "perpendicular to c": 0.116}}}, "ground_state": {"method": "r²SCAN+U", "program": "dft", "energy_above_hull_meV_per_atom": 81, "magnetic_order": "ferromagnetic", "kind_of_order_is_decided_in_this_method": false}, "notes_on_the_results": {"notes": ["The zone's boundary is listed only where a wave doubles the cell. The softest mode there has 36% of its kinetic energy on Sr, 26% on O, 25% on Se and 13% on Mn.", "The forces are those of its calculated ferromagnetic order at 0 K.", "The remaining notes are on the crystal's structure and ground state.", "The magnetic order is undecided, since the lowest states are too close to rank with confidence.", "The gap depends on the order: in r²SCAN+U and on the same k-points, another state, with opposed spins and no net moment, has a gap that is 0.12 eV wider."]}, "run_times": {"this_property": ["r²SCAN+U single point (12 atoms, 128 k-points, spin-polarised): 21 s on 4 vCPUs (AMD EPYC).", "r²SCAN+U single point, 59 runs (spin-polarised): from 12 s (12 atoms, 128 k-points) to 40 s (24 atoms, 64 k-points) on 16 vCPUs, summing to 25 min.", "PBEsol+U single point, 2 runs (12 atoms, spin-polarised): 9 s (81 k-points) and 18 s (256 k-points) on 4 vCPUs (AMD EPYC).", "PBEsol+U relaxation (12 atoms, 81 k-points, spin-polarised, 6 steps): 18 s on 4 vCPUs (AMD EPYC).", "PBEsol+U single point with band energies (12 atoms, 256 k-points, bands at 68 k-points, spin-polarised): 11 s on 16 vCPUs (AMD EPYC).", "PBEsol+U single point with band energies, 2 runs (12 atoms, 256 k-points, spin-polarised): 19 s (bands at 25 k-points) and 20 s (bands at 15 k-points) on 4 vCPUs (AMD EPYC).", "PBEsol+U DFPT permittivity and Born charges with their ground state (12 atoms, 81 k-points, further k-points of its own for the field's response, spin-polarised): 20 s on 16 vCPUs (AMD EPYC).", "phonopy, phonon spectrum and thermal properties from given force constants (12 atoms): 5 s on 4 vCPUs (AMD EPYC).", "phonopy, phonon density of states from given force constants (12 atoms): 4 s on 4 vCPUs (AMD EPYC).", "phonopy, phonon dispersion from given force constants (12 atoms): 2 s on 4 vCPUs (AMD EPYC).", "Together these used 7.0 vCPU-hours."]}}